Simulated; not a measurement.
{"formula": "Mg3CoO4", "space_group": "Cmmm", "property": "band gap and magnetic moments under pressure", "method": {"name": "r²SCAN+U (U = 2.3 eV on Co), from cells of slightly less and more volume with the shape and atoms relaxed, at 0 K", "program": "dft", "known_error": "In our tests of r²SCAN on nine mostly stiff crystals without moments, the gap's dE/d ln V was on average 1.0 eV from the measured one and its dE/dP 7 meV per GPa, though a soft crystal's error per GPa can be many times that, and those tests say nothing of a magnet's slopes."}, "notes": ["The remaining notes are on the crystal's structure and ground state.", "In our tests on oxides, the gap in r²SCAN with a U missed measured ones by 0.5 eV on average, and was about as often too wide as too narrow.", "r²SCAN+U can choose the wrong magnetic order, or give one to a crystal that really has none."], "caution": "Some of these results are doubtful; see the notes after them.", "values": {"gap_slope_with_pressure_meV_per_GPa": null, "gap_slope_with_log_volume_eV": null, "least_direct_gap_slope_with_log_volume_eV": 1.18, "log_moment_slope_with_log_volume": 0.0, "hydrostatic_bulk_modulus_GPa": 173}, "structure": {"cell": {"a": 5.959, "b": 8.451, "c": 2.984}, "sites": [["Mg", "2a", 0, 0, 0], ["Mg", "4f", 0.25, 0.25, 0.5], ["Co", "2b", 0.5, 0, 0], ["O", "4h", 0.2455, 0, 0.5], ["O", "4i", 0, 0.2468, 0]], "relaxed_in": "r²SCAN+U (U = 2.3 eV on Co)", "starting_structure": "a calculated one from the Open Quantum Materials Database"}, "ground_state": {"method": "r²SCAN+U", "program": "dft", "energy_above_hull_meV_per_atom": 2, "band_gap_eV": 3.32, "magnetic_order": "antiferromagnetic"}, "notes_on_the_results": {"notes": ["With 2% less and more volume (steps of 0.02 in ln V), and the shape and atoms relaxed, in the same magnetic order, the pressure changes by +3.61 and −3.32 GPa, which is a bulk modulus of 173 GPa. Each 1% of volume changes a by 0.33%, b by 0.33% and c by 0.34%.", "The r²SCAN+U gap changes by −37 meV when squeezed and by +25 meV when stretched. Those make no single slope, as the top of the valence bands moves to another k-point when squeezed. The squeezed side alone gives a dE/d ln V of 1.83 eV and the stretched side 1.23, and neither counts as a result.", "The least direct gap changes by −25 meV when squeezed and by +22 meV when stretched, so its dE/d ln V is 1.18 eV and its dE/dP is −6.8 meV per GPa.", "The integral of the spin density's size, which is 0.38 μB per atom, changes by 0.00% when squeezed and by −0.01% when stretched, so d ln m/d ln V is 0.00."]}, "run_times": {"this_property": ["r²SCAN+U relaxation in a fixed cell, 7 runs (16 atoms, 270 k-points, spin-polarised): from 12 s (2 steps) to 22 s (3 steps) on 16 vCPUs (AMD EPYC), summing to 1.9 min.", "r²SCAN+U single point with band energies, 3 runs (16 atoms, 270 k-points, spin-polarised): from 12 s to 15 s (both of those: bands at 74 k-points) on 16 vCPUs (AMD EPYC), summing to 40 s.", "Together these used 41 vCPU-minutes."]}}